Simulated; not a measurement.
{"material": "amorphous SiO₂/largely crystalline HfO₂ with an oxide layer of 75% La and 25% Li", "family": "dipole layers between amorphous silica and largely crystalline hafnia", "design": {"dopant": "La", "codopant": "Li", "share": 25}, "added_cations_1e14_per_cm2": {"La": 5.44, "Li": 1.81}, "method": "Learned potentials made this structure. NEP89 quenched the two films, and PET-MAD relaxed them, and then, with every mass set to 25 u, melted the middle of the stack at 5000 K, held it at 3200 K for 4.5 ps, cooled it to 1400 K in 9 ps and then to 100 K, and relaxed it. r²SCAN at 500 eV (PAW, Γ point, dipole correction) then relaxed it for up to 12 steps, towards 0.12 eV/Å. Atoms tagged 0 stayed where the potentials put them, and those tagged 2 moved as one body. The undoped stacks' and crystalline oxides' values were calculated beforehand in the DFT code, with the same PAW files. A threshold shift is the vacuum step of a blank, which is the same stack with a layer of HfO₂, less this stack's.", "check_against_measurements": "This method missed its check: for six elements, differences between mean shifts were 0.32 V off, where 0.25 was allowed and predicting no change gives 0.44. That supports a large change's direction, and not its size. The other quantities are unchecked. No measured shift was compared for Li.", "limits": "There is no silicon channel, gate metal or fixed charge, and the layer was put at the interface by hand. The potentials have no explicit long-range electrostatics. PET-MAD's energies favour large dipoles more than r²SCAN's do, so it probably exaggerates differences between layers. The slab's free faces can set its gap. The melt's height is fixed by an assumed volume for each oxide, which the added thickness mostly repeats.", "note": "This is one small glass. Its step scatters from glass to glass by 0.6 to 1.2 V, depending on the layer, so only the mean of many is a prediction. A state's shares are as the DFT code divides it among the atoms, and another division would give other shares.", "zero_of_the_shifts": "The blank only adds HfO₂ to HfO₂, which should shift nothing, yet its vacuum step lies 0.26 ± 0.05 V from that of the stack with no layer, for an unknown cause. So the zero of these shifts is unsure by about that much, and those from the blank were mostly more negative than the measured ones.", "threshold_shift_of_all_cells_V": {"mean": -0.738, "standard_error": 0.068, "cells": 127, "mean_from_the_stack_with_no_layer": -0.471}, "r2SCAN": {"vacuum_step_hafnia_less_silica_eV": -0.425, "slab_gap_eV": 4.41, "highest_filled_state_shares": {"Si": 0.0, "O": 0.96, "Hf": 0.04, "La": 0.0, "Li": 0.0}, "lowest_empty_state_shares": {"Si": 0.0, "O": 0.23, "Hf": 0.22, "La": 0.54, "Li": 0.0}, "threshold_shift_V": -0.841, "largest_force_left_eV_per_angstrom": 0.304, "dopants": {"La": {"effective_coordination_number": 5.57, "oxygen_bond_angstrom": 2.431, "share_of_its_oxygens_on_Si": 0.39, "share_of_its_oxygens_on_Hf": 0.71}, "Li": {"effective_coordination_number": 2.9, "oxygen_bond_angstrom": 1.915, "share_of_its_oxygens_on_Si": 1.0, "share_of_its_oxygens_on_Hf": 0.0}}, "Si_O_Si_bridges": 41, "oxygens_on_one_Si": 14, "O_O_bonds": 0}, "structure_from_the_learned_potentials": {"cell_angstrom": [10.5, 10.5, 29.0], "elements": "Si O Si O O O O O O Si O O Si O O O Si O O O Si O O O Si O O O O O Si O Si Si Si Si Si Si O O O O O Si Si O O O Si O O Si O Si Si O O Si O Si O O O O Si O O O O O Si O O O O Hf O O O O Hf O O Hf O Hf Hf O O O O O Hf O Hf O Hf O Hf Hf Hf O Hf O Hf O Hf O Hf O O Hf O O Hf O Hf O O O O O O Hf Hf Hf Hf O O O O Hf O O O O O O O O O Hf O O O O La O Li O O O La La O O La O Li La O La", "tags": "110101100111101110000000111110101111000111001001001010011001101110010001122221121222121211112112111212122211222112112211121112211222222211112212111111111111111111", "positions_angstrom": [[7.9, 8.762, 14.927], [9.859, 2.233, 12.068], [9.562, 9.841, 6.512], [0.017, 7.851, 12.076], [8.583, 8.67, 5.904], [9.113, 9.717, 14.558], [3.909, 2.47, 10.618], [3.155, 3.699, 8.067], [9.185, 4.072, 5.807], [5.11, 6.055, 10.878], [2.395, 0.452, 9.971], [2.078, 1.961, 12.336], [7.323, 7.87, 9.768], [2.905, 9.26, 7.8], [3.386, 8.626, 10.376], [6.375, 2.952, 10.388], [2.368, 9.416, 9.4], [1.441, 1.63, 7.503], [7.373, 2.01, 5.987], [2.531, 6.176, 7.517], [7.741, 3.559, 6.438], [5.068, 5.57, 7.797], [2.299, 7.861, 5.576], [6.284, 1.317, 8.258], [2.402, 1.862, 10.776], [1.398, 2.85, 9.843], [6.514, 6.468, 10.161], [5.149, 4.689, 11.777], [9.301, 4.904, 15.295], [8.574, 0.166, 7.529], [7.901, 5.697, 15.049], [7.752, 3.458, 8.094], [3.386, 8.074, 11.936], [7.206, 2.35, 9.162], [5.147, 3.119, 11.415], [8.946, 1.102, 11.343], [7.122, 0.737, 7.002], [2.515, 6.272, 5.9], [0.587, 4.054, 7.523], [9.76, 10.209, 11.088], [7.771, 0.824, 12.418], [3.82, 5.706, 9.892], [2.121, 0.061, 5.599], [1.067, 1.28, 5.934], [0.414, 5.028, 15.092], [4.037, 5.784, 5.423], [10.129, 0.573, 5.6], [0.899, 8.771, 9.693], [3.575, 5.255, 8.351], [0.416, 9.106, 7.024], [7.454, 8.943, 16.484], [7.108, 8.424, 6.603], [9.583, 2.061, 18.083], [5.492, 5.781, 6.236], [1.964, 9.177, 6.474], [8.915, 7.809, 10.112], [8.177, 7.202, 14.521], [1.657, 3.068, 8.239], [7.347, 8.009, 8.162], [0.793, 6.462, 12.464], [6.663, 9.118, 10.517], [6.373, 9.893, 6.444], [4.828, 7.278, 11.914], [0.725, 6.312, 14.117], [10.133, 8.674, 10.732], [0.985, 2.749, 5.225], [1.237, 5.369, 5.351], [8.5, 1.695, 9.88], [6.233, 7.219, 5.97], [6.572, 4.59, 5.91], [0.334, 4.105, 5.922], [7.025, 5.735, 16.405], [7.366, 1.927, 15.414], [2.298, 8.119, 21.955], [0.535, 3.186, 23.77], [4.047, 7.006, 22.241], [5.792, 5.599, 21.756], [4.031, 2.47, 20.099], [5.593, 10.045, 17.97], [7.551, 0.379, 23.707], [5.712, 8.752, 19.679], [4.043, 3.19, 23.768], [0.541, 0.377, 23.712], [4.04, 1.755, 22.243], [7.618, 9.668, 19.582], [0.547, 7.003, 22.248], [9.281, 3.147, 19.73], [7.539, 3.189, 23.766], [7.864, 4.389, 19.131], [1.094, 5.41, 16.504], [0.638, 7.261, 20.118], [3.902, 7.732, 15.811], [9.289, 4.338, 23.343], [9.724, 9.836, 17.886], [5.355, 8.983, 16.231], [2.285, 0.342, 21.758], [9.33, 8.604, 19.54], [6.371, 9.148, 14.338], [5.914, 3.31, 19.636], [2.289, 4.338, 23.343], [0.733, 6.063, 18.424], [5.791, 2.87, 21.948], [2.356, 8.642, 19.681], [4.039, 5.63, 23.709], [0.537, 1.752, 22.241], [4.053, 8.438, 23.77], [7.253, 6.158, 18.378], [2.08, 7.539, 17.965], [5.792, 4.34, 23.337], [7.546, 8.438, 23.768], [5.797, 8.122, 21.946], [6.098, 3.148, 14.559], [0.588, 1.987, 20.168], [9.29, 5.598, 21.762], [2.186, 3.386, 19.738], [3.991, 0.109, 16.098], [9.3, 9.591, 23.339], [9.3, 8.12, 21.954], [9.299, 6.922, 18.24], [2.342, 6.89, 12.204], [0.562, 9.736, 19.978], [0.552, 8.435, 23.775], [2.619, 4.996, 18.737], [3.976, 0.836, 18.212], [0.601, 0.671, 18.541], [7.542, 1.754, 22.237], [5.8, 9.588, 23.338], [7.402, 7.265, 20.091], [4.444, 3.579, 15.492], [5.794, 0.346, 21.756], [7.538, 5.631, 23.715], [7.547, 7.006, 22.242], [4.043, 0.379, 23.711], [2.288, 2.866, 21.958], [9.295, 0.345, 21.751], [2.283, 5.594, 21.76], [5.297, 2.314, 12.851], [5.496, 5.013, 18.72], [5.675, 7.567, 17.961], [7.062, 4.756, 14.031], [0.541, 5.627, 23.72], [2.298, 9.588, 23.343], [7.53, 2.063, 20.114], [9.289, 2.873, 21.95], [0.368, 5.1, 11.782], [3.496, 9.308, 12.951], [4.016, 5.71, 17.073], [2.212, 10.056, 17.974], [0.782, 3.438, 12.608], [0.914, 3.587, 14.517], [2.259, 2.116, 18.154], [0.312, 4.435, 19.547], [7.661, 0.663, 17.711], [5.773, 10.083, 12.256], [5.6, 2.15, 18.08], [1.097, 0.641, 15.336], [2.729, 1.989, 14.634], [3.977, 10.019, 19.766], [10.177, 3.778, 10.684], [9.498, 1.44, 14.364], [4.037, 7.516, 20.162], [1.9, 9.0, 15.862]]}, "structure_after_r2SCAN": {"cell_angstrom": [10.5, 10.5, 29.0], "elements": "Si O Si O O O O O O Si O O Si O O O Si O O O Si O O O Si O O O O O Si O Si Si Si Si Si Si O O O O O Si Si O O O Si O O Si O Si Si O O Si O Si O O O O Si O O O O O Si O O O O Hf O O O O Hf O O Hf O Hf Hf O O O O O Hf O Hf O Hf O Hf Hf Hf O Hf O Hf O Hf O Hf O O Hf O O Hf O Hf O O O O O O Hf Hf Hf Hf O O O O Hf O O O O O O O O O Hf O O O O La O Li O O O La La O O La O Li La O La", "tags": "110101100111101110000000111110101111000111001001001010011001101110010001122221121222121211112112111212122211222112112211121112211222222211112212111111111111111111", "positions_angstrom": [[7.882, 8.54, 14.442], [9.797, 2.099, 11.992], [9.562, 9.841, 6.512], [0.025, 7.799, 12.015], [8.583, 8.67, 5.904], [9.077, 9.534, 14.129], [3.997, 2.358, 10.591], [3.155, 3.699, 8.067], [9.185, 4.072, 5.807], [5.083, 6.03, 10.88], [2.402, 0.408, 9.904], [2.136, 1.799, 12.284], [7.298, 7.832, 9.76], [2.905, 9.26, 7.8], [3.406, 8.624, 10.374], [6.41, 3.001, 10.376], [2.369, 9.374, 9.382], [1.441, 1.63, 7.503], [7.373, 2.01, 5.987], [2.531, 6.176, 7.517], [7.741, 3.559, 6.438], [5.068, 5.57, 7.797], [2.299, 7.861, 5.576], [6.284, 1.317, 8.258], [2.46, 1.798, 10.728], [1.464, 2.82, 9.846], [6.49, 6.444, 10.174], [5.075, 4.662, 11.76], [9.362, 4.824, 15.051], [8.574, 0.166, 7.529], [7.962, 5.415, 14.465], [7.752, 3.458, 8.094], [3.258, 7.921, 11.865], [7.197, 2.358, 9.149], [5.179, 3.094, 11.424], [8.894, 0.996, 11.224], [7.122, 0.737, 7.002], [2.515, 6.272, 5.9], [0.587, 4.054, 7.523], [9.742, 10.141, 10.948], [7.634, 0.712, 12.173], [3.812, 5.712, 9.874], [2.121, 0.061, 5.599], [1.067, 1.28, 5.934], [0.456, 4.8, 14.759], [4.037, 5.784, 5.423], [10.129, 0.573, 5.6], [0.915, 8.687, 9.654], [3.575, 5.255, 8.351], [0.416, 9.106, 7.024], [7.394, 8.622, 15.986], [7.108, 8.424, 6.603], [9.528, 1.74, 17.37], [5.492, 5.781, 6.236], [1.964, 9.177, 6.474], [8.89, 7.732, 10.094], [8.126, 6.96, 14.033], [1.657, 3.068, 8.239], [7.347, 8.009, 8.162], [0.723, 6.338, 12.264], [6.614, 9.096, 10.442], [6.373, 9.893, 6.444], [4.744, 7.229, 11.928], [0.802, 6.178, 13.918], [10.123, 8.606, 10.663], [0.985, 2.749, 5.225], [1.237, 5.369, 5.351], [8.522, 1.705, 9.794], [6.233, 7.219, 5.97], [6.572, 4.59, 5.91], [0.334, 4.105, 5.922], [6.879, 5.116, 15.686], [7.326, 1.81, 15.152], [2.244, 7.669, 21.328], [0.481, 2.736, 23.143], [3.993, 6.555, 21.614], [5.738, 5.149, 21.128], [3.984, 1.998, 19.483], [5.51, 9.66, 17.482], [7.497, -0.071, 23.079], [5.664, 8.298, 19.115], [3.989, 2.74, 23.141], [0.487, -0.073, 23.085], [3.986, 1.304, 21.616], [7.578, 9.208, 19.052], [0.493, 6.552, 21.621], [9.259, 2.715, 19.094], [7.485, 2.738, 23.138], [7.832, 3.979, 18.521], [1.272, 4.974, 16.118], [0.56, 6.914, 19.55], [3.836, 7.493, 15.302], [9.235, 3.888, 22.716], [9.628, 9.479, 17.258], [5.297, 8.721, 15.688], [2.231, -0.108, 21.131], [9.339, 8.268, 18.901], [6.355, 8.941, 13.847], [5.898, 2.957, 19.061], [2.235, 3.887, 22.716], [0.672, 5.702, 17.937], [5.737, 2.42, 21.321], [2.308, 8.337, 19.103], [3.985, 5.179, 23.082], [0.483, 1.302, 21.614], [3.999, 7.988, 23.142], [7.223, 5.752, 17.758], [1.962, 7.22, 17.395], [5.738, 3.889, 22.71], [7.492, 7.988, 23.14], [5.743, 7.672, 21.319], [6.16, 3.235, 14.544], [0.554, 1.548, 19.471], [9.236, 5.148, 21.135], [2.127, 2.989, 19.147], [4.053, -0.082, 15.541], [9.246, 9.14, 22.712], [9.246, 7.67, 21.327], [9.254, 6.536, 17.632], [2.263, 6.664, 11.874], [0.534, 9.395, 19.239], [0.498, 7.985, 23.148], [2.562, 4.694, 18.371], [3.971, 0.492, 17.802], [0.59, 0.332, 17.65], [7.488, 1.304, 21.61], [5.746, 9.137, 22.711], [7.295, 6.765, 19.476], [4.318, 3.528, 15.247], [5.74, -0.105, 21.128], [7.484, 5.181, 23.088], [7.493, 6.555, 21.615], [3.989, -0.071, 23.084], [2.234, 2.416, 21.331], [9.241, -0.105, 21.124], [2.229, 5.144, 21.132], [5.339, 2.308, 12.843], [5.493, 4.637, 18.13], [5.693, 7.183, 17.326], [7.401, 4.361, 13.371], [0.487, 5.177, 23.093], [2.244, 9.138, 22.716], [7.498, 1.648, 19.489], [9.235, 2.422, 21.322], [0.153, 5.002, 11.653], [3.076, 9.046, 12.989], [3.873, 5.527, 16.692], [2.32, 9.708, 17.43], [0.803, 3.237, 12.315], [0.821, 3.346, 14.167], [2.31, 1.849, 17.461], [0.25, 4.026, 18.973], [7.575, 0.297, 17.252], [5.603, 10.15, 12.04], [5.588, 1.806, 17.516], [0.923, 0.448, 15.466], [2.726, 1.885, 14.671], [3.966, 9.61, 19.31], [9.654, 3.725, 10.79], [9.458, 1.346, 14.251], [3.981, 7.074, 19.507], [1.864, 8.674, 15.174]]}, "run_times": ["melt and quench of 2 cells with the learned potential PET-MAD, 64 runs (162 atoms): 2,010 to 5,324 s each on 4 vCPUs (AMD EPYC, Intel Xeon).", "r²SCAN relaxation, 127 runs (162 atoms): 122 to 1,111 s each on 16 vCPUs (AMD EPYC, Intel Xeon).", "HSE06 single point, 4 runs (162 atoms): 418 to 564 s each on 16 vCPUs (AMD EPYC)."]}